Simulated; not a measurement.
{"series": "A free film of Hf0.5Zr0.5O2 with faces that come from the fluorite cube's {111}, 5 layers of cations thick, at its crystal's own lattice, with 2 × (O replaced by 2 F) on each face of the cell", "what_changes": "the phase and its face", "about": "These values are gathered from the members' own records, and the series may have further members that aren't given here. A pair of members is compared in the methods that have both. The methods disagree on it if two put it in opposite orders, each by more than any stated margin, and it's otherwise too close to tell if one is within that margin. Signs are counted likewise. A percentage is null where the mean size is within the margin. Agreement between methods doesn't show that they're right.", "quantities": [{"quantity": "the mean surface energy of its two faces, against free HF and H2O at 0 K, in J/m²", "methods_and_checks": ["Single points, in VASP unless another code is named, on r²SCAN+rVV10 structures that the learned potential PET-MAD searched, at 0 K with static nuclei. One-shot HSE06 is HSE06's energy and levels on r²SCAN+rVV10's orbitals, without self-consistency. It hasn't been checked against measurements. A search with twice the effort, from another seed, found a lower form, by over 0.02 J/m², in 3 of 34 films with an ending or moved ions that keep their phase. The largest gain was 0.09 J/m², or 8% of their mean surface energy. The records give the forms so found, but a film with no such start may have missed as much."], "members": [{"member": "monoclinic (P2₁/c), (-111)", "r²SCAN+rVV10": -0.143, "r²SCAN": -0.319, "PBEsol": -0.23, "LDA": -0.237, "one-shot HSE06": -0.287}, {"member": "monoclinic (P2₁/c), (111)", "r²SCAN+rVV10": 0.169, "r²SCAN": -0.014, "PBEsol": 0.059, "LDA": 0.123, "one-shot HSE06": -0.004}, {"member": "non-polar orthorhombic (Pbcn), (111)", "note": "The bare film that its change counts from is only metastable, 0.29 J/m² over one that has left the phase, in r²SCAN+rVV10.", "r²SCAN+rVV10": -0.11, "r²SCAN": -0.277, "PBEsol": -0.217, "LDA": -0.178, "one-shot HSE06": -0.268}, {"member": "polar orthorhombic (Pca2₁), (111)", "note": "Its faces have over 11 μC/cm² of uncancelled charge."}, {"member": "tetragonal (P4₂/nmc), (101)", "note": "The bare film that its change counts from is only metastable, 0.03 J/m² over one that has left the phase, in r²SCAN+rVV10.", "r²SCAN+rVV10": -0.114, "r²SCAN": -0.33, "PBEsol": -0.218, "LDA": -0.123, "one-shot HSE06": -0.308}], "agreement": {"margin": 0.02, "all methods": {"on_each_member's_sign": {"agree": 3, "disagree": 0, "too_close_to_tell": 1}, "on_each_pair's_order": {"agree": 3, "disagree": 2, "too_close_to_tell": 1}}, "r²SCAN against r²SCAN+rVV10": {"on_each_member's_sign": {"agree": 3, "disagree": 0, "too_close_to_tell": 1}, "on_each_pair's_order": {"agree": 4, "disagree": 0, "too_close_to_tell": 2}, "mean_difference": -0.186, "mean_absolute_difference_as_percent_of_the_mean_size": 138.4, "mean_absolute_difference_in_changes_between_members_as_percent_of_their_mean_size": 16.4}, "PBEsol against r²SCAN+rVV10": {"on_each_member's_sign": {"agree": 4, "disagree": 0}, "on_each_pair's_order": {"agree": 3, "disagree": 0, "too_close_to_tell": 3}, "mean_difference": -0.102, "mean_absolute_difference_as_percent_of_the_mean_size": 76.1, "mean_absolute_difference_in_changes_between_members_as_percent_of_their_mean_size": 7.7}, "LDA against r²SCAN+rVV10": {"on_each_member's_sign": {"agree": 4, "disagree": 0}, "on_each_pair's_order": {"agree": 5, "disagree": 0, "too_close_to_tell": 1}, "mean_difference": -0.0542, "mean_absolute_difference_as_percent_of_the_mean_size": 40.5, "mean_absolute_difference_in_changes_between_members_as_percent_of_their_mean_size": 29.5}, "one-shot HSE06 against r²SCAN+rVV10": {"on_each_member's_sign": {"agree": 3, "disagree": 0, "too_close_to_tell": 1}, "on_each_pair's_order": {"agree": 3, "disagree": 1, "too_close_to_tell": 2}, "mean_difference": -0.167, "mean_absolute_difference_as_percent_of_the_mean_size": 124.8, "mean_absolute_difference_in_changes_between_members_as_percent_of_their_mean_size": 17.6}}}, {"quantity": "the film's energy over the compound's usual crystal, against free HF and H2O at 0 K, in meV per cation", "methods_and_checks": ["Single points, in VASP unless another code is named, on r²SCAN+rVV10 structures that the learned potential PET-MAD searched, at 0 K with static nuclei. One-shot HSE06 is HSE06's energy and levels on r²SCAN+rVV10's orbitals, without self-consistency. It hasn't been checked against measurements. A search with twice the effort, from another seed, found a lower form, by over 0.02 J/m², in 3 of 34 films with an ending or moved ions that keep their phase. The largest gain was 0.09 J/m², or 8% of their mean surface energy. The records give the forms so found, but a film with no such start may have missed as much."], "members": [{"member": "monoclinic (P2₁/c), (-111)", "r²SCAN+rVV10": -39.3, "r²SCAN": -87.5, "PBEsol": -63.0, "LDA": -64.9, "one-shot HSE06": -78.6}, {"member": "monoclinic (P2₁/c), (111)", "r²SCAN+rVV10": 51.6, "r²SCAN": -4.4, "PBEsol": 17.9, "LDA": 37.6, "one-shot HSE06": -1.2}, {"member": "non-polar orthorhombic (Pbcn), (111)", "note": "The bare film that its change counts from is only metastable, 0.29 J/m² over one that has left the phase, in r²SCAN+rVV10.", "r²SCAN+rVV10": 98.8, "r²SCAN": 23.7, "PBEsol": 80.6, "LDA": 140.7, "one-shot HSE06": 1.4}, {"member": "polar orthorhombic (Pca2₁), (111)", "note": "Its faces have over 11 μC/cm² of uncancelled charge.", "r²SCAN+rVV10": 66.3, "r²SCAN": 27.6, "PBEsol": 56.2, "LDA": 55.7, "one-shot HSE06": 48.5}, {"member": "tetragonal (P4₂/nmc), (101)", "note": "The bare film that its change counts from is only metastable, 0.03 J/m² over one that has left the phase, in r²SCAN+rVV10.", "r²SCAN+rVV10": 62.9, "r²SCAN": 21.3, "PBEsol": 45.2, "LDA": 50.2, "one-shot HSE06": 39.2}], "agreement": {"margin": 3.0, "all methods": {"on_each_member's_sign": {"agree": 3, "disagree": 1, "too_close_to_tell": 1}, "on_each_pair's_order": {"agree": 7, "disagree": 2, "too_close_to_tell": 1}}, "r²SCAN against r²SCAN+rVV10": {"on_each_member's_sign": {"agree": 4, "disagree": 1}, "on_each_pair's_order": {"agree": 8, "disagree": 1, "too_close_to_tell": 1}, "mean_difference": -51.9, "mean_absolute_difference_as_percent_of_the_mean_size": 81.4, "mean_absolute_difference_in_changes_between_members_as_percent_of_their_mean_size": 30.0}, "PBEsol against r²SCAN+rVV10": {"on_each_member's_sign": {"agree": 5, "disagree": 0}, "on_each_pair's_order": {"agree": 10, "disagree": 0}, "mean_difference": -20.7, "mean_absolute_difference_as_percent_of_the_mean_size": 32.4, "mean_absolute_difference_in_changes_between_members_as_percent_of_their_mean_size": 18.3}, "LDA against r²SCAN+rVV10": {"on_each_member's_sign": {"agree": 5, "disagree": 0}, "on_each_pair's_order": {"agree": 10, "disagree": 0}, "mean_difference": -4.2, "mean_absolute_difference_as_percent_of_the_mean_size": 32.9, "mean_absolute_difference_in_changes_between_members_as_percent_of_their_mean_size": 47.6}, "one-shot HSE06 against r²SCAN+rVV10": {"on_each_member's_sign": {"agree": 3, "disagree": 0, "too_close_to_tell": 2}, "on_each_pair's_order": {"agree": 7, "disagree": 2, "too_close_to_tell": 1}, "mean_difference": -46.2, "mean_absolute_difference_as_percent_of_the_mean_size": 72.4, "mean_absolute_difference_in_changes_between_members_as_percent_of_their_mean_size": 64.7}}}, {"quantity": "the film's gap, in eV", "methods_and_checks": ["Single points, in VASP unless another code is named, on r²SCAN+rVV10 structures that the learned potential PET-MAD searched, at 0 K with static nuclei. One-shot HSE06 is HSE06's energy and levels on r²SCAN+rVV10's orbitals, without self-consistency. The crystals' ionisation energies in HSE06, one-shot or self-consistent, against 9 from photoemission on oxides and GaN: 7% off on average (our mark is 10%), and 3 are too large in size; the changes between them are 71% off (mark 50%), and 24 of 27 go the right way. This missed our marks. A search with twice the effort, from another seed, found a lower form, by over 0.02 J/m², in 3 of 34 films with an ending or moved ions that keep their phase. The largest gain was 0.09 J/m², or 8% of their mean surface energy. The records give the forms so found, but a film with no such start may have missed as much. One-shot gaps are wider than self-consistent ones by 10% in TiO2, 32% in CeO2, and within 5% of them in our other compounds that had both."], "members": [{"member": "monoclinic (P2₁/c), (-111)", "r²SCAN+rVV10": 4.34, "one-shot HSE06": 5.54}, {"member": "monoclinic (P2₁/c), (111)", "r²SCAN+rVV10": 4.41, "one-shot HSE06": 5.61}, {"member": "non-polar orthorhombic (Pbcn), (111)", "note": "The bare film that its change counts from is only metastable, 0.29 J/m² over one that has left the phase, in r²SCAN+rVV10.", "r²SCAN+rVV10": 5.06, "one-shot HSE06": 6.28}, {"member": "polar orthorhombic (Pca2₁), (111)", "note": "Its faces have over 11 μC/cm² of uncancelled charge.", "r²SCAN+rVV10": 3.01, "one-shot HSE06": 4.35}, {"member": "tetragonal (P4₂/nmc), (101)", "note": "The bare film that its change counts from is only metastable, 0.03 J/m² over one that has left the phase, in r²SCAN+rVV10.", "r²SCAN+rVV10": 5.01, "one-shot HSE06": 6.26}], "agreement": {"margin": 0.05, "one-shot HSE06 against r²SCAN+rVV10": {"on_each_member's_sign": {"agree": 5, "disagree": 0}, "on_each_pair's_order": {"agree": 9, "disagree": 0, "too_close_to_tell": 1}, "mean_difference": 1.24, "mean_absolute_difference_as_percent_of_the_mean_size": 28.4, "mean_absolute_difference_in_changes_between_members_as_percent_of_their_mean_size": 6.9}}}, {"quantity": "the crystal's ionisation energy through the film's faces, as their mean, in eV", "methods_and_checks": ["Single points, in VASP unless another code is named, on r²SCAN+rVV10 structures that the learned potential PET-MAD searched, at 0 K with static nuclei. One-shot HSE06 is HSE06's energy and levels on r²SCAN+rVV10's orbitals, without self-consistency. The crystals' ionisation energies in HSE06, one-shot or self-consistent, against 9 from photoemission on oxides and GaN: 7% off on average (our mark is 10%), and 3 are too large in size; the changes between them are 71% off (mark 50%), and 24 of 27 go the right way. This missed our marks. A search with twice the effort, from another seed, found a lower form, by over 0.02 J/m², in 3 of 34 films with an ending or moved ions that keep their phase. The largest gain was 0.09 J/m², or 8% of their mean surface energy. The records give the forms so found, but a film with no such start may have missed as much. One-shot gaps are wider than self-consistent ones by 10% in TiO2, 32% in CeO2, and within 5% of them in our other compounds that had both."], "members": [{"member": "monoclinic (P2₁/c), (-111)", "r²SCAN+rVV10": 8.71, "one-shot HSE06": 9.44}, {"member": "monoclinic (P2₁/c), (111)", "r²SCAN+rVV10": 8.49, "one-shot HSE06": 9.22}, {"member": "non-polar orthorhombic (Pbcn), (111)", "note": "The bare film that its change counts from is only metastable, 0.29 J/m² over one that has left the phase, in r²SCAN+rVV10.", "r²SCAN+rVV10": 9.12, "one-shot HSE06": 9.88}, {"member": "polar orthorhombic (Pca2₁), (111)", "note": "Its faces have over 11 μC/cm² of uncancelled charge."}, {"member": "tetragonal (P4₂/nmc), (101)", "note": "The bare film that its change counts from is only metastable, 0.03 J/m² over one that has left the phase, in r²SCAN+rVV10.", "r²SCAN+rVV10": 9.17, "one-shot HSE06": 9.87}], "agreement": {"margin": 0.05, "one-shot HSE06 against r²SCAN+rVV10": {"on_each_member's_sign": {"agree": 4, "disagree": 0}, "on_each_pair's_order": {"agree": 5, "disagree": 0, "too_close_to_tell": 1}, "mean_difference": 0.73, "mean_absolute_difference_as_percent_of_the_mean_size": 8.2, "mean_absolute_difference_in_changes_between_members_as_percent_of_their_mean_size": 7.3}}}, {"quantity": "the energy of the change from the bare film, against free HF and H2O at 0 K, in eV for each (O replaced by 2 F)", "methods_and_checks": ["Single points, in VASP unless another code is named, on r²SCAN+rVV10 structures that the learned potential PET-MAD searched, at 0 K with static nuclei. One-shot HSE06 is HSE06's energy and levels on r²SCAN+rVV10's orbitals, without self-consistency. It hasn't been checked against measurements. A search with twice the effort, from another seed, found a lower form, by over 0.02 J/m², in 3 of 34 films with an ending or moved ions that keep their phase. The largest gain was 0.09 J/m², or 8% of their mean surface energy. The records give the forms so found, but a film with no such start may have missed as much."], "members": [{"member": "monoclinic (P2₁/c), (-111)", "r²SCAN+rVV10": -2.157, "r²SCAN": -2.079, "PBEsol": -1.861, "LDA": -2.166, "one-shot HSE06": -1.878}, {"member": "monoclinic (P2₁/c), (111)", "r²SCAN+rVV10": -2.255, "r²SCAN": -2.178, "PBEsol": -1.958, "LDA": -2.225, "one-shot HSE06": -1.984}, {"member": "non-polar orthorhombic (Pbcn), (111)", "note": "The bare film that its change counts from is only metastable, 0.29 J/m² over one that has left the phase, in r²SCAN+rVV10.", "r²SCAN+rVV10": -2.6, "r²SCAN": -2.534, "PBEsol": -2.291, "LDA": -2.537, "one-shot HSE06": -2.348}, {"member": "polar orthorhombic (Pca2₁), (111)", "note": "Its faces have over 11 μC/cm² of uncancelled charge.", "r²SCAN+rVV10": -2.217, "r²SCAN": -2.138, "PBEsol": -1.907, "LDA": -2.19, "one-shot HSE06": -1.923}, {"member": "tetragonal (P4₂/nmc), (101)", "note": "The bare film that its change counts from is only metastable, 0.03 J/m² over one that has left the phase, in r²SCAN+rVV10.", "r²SCAN+rVV10": -2.281, "r²SCAN": -2.259, "PBEsol": -2.019, "LDA": -2.204, "one-shot HSE06": -2.094}], "agreement": {"margin": 0.03, "all methods": {"on_each_member's_sign": {"agree": 5, "disagree": 0}, "on_each_pair's_order": {"agree": 7, "disagree": 0, "too_close_to_tell": 3}}, "r²SCAN against r²SCAN+rVV10": {"on_each_member's_sign": {"agree": 5, "disagree": 0}, "on_each_pair's_order": {"agree": 9, "disagree": 0, "too_close_to_tell": 1}, "mean_difference": 0.0644, "mean_absolute_difference_as_percent_of_the_mean_size": 2.8, "mean_absolute_difference_in_changes_between_members_as_percent_of_their_mean_size": 13.3}, "PBEsol against r²SCAN+rVV10": {"on_each_member's_sign": {"agree": 5, "disagree": 0}, "on_each_pair's_order": {"agree": 9, "disagree": 0, "too_close_to_tell": 1}, "mean_difference": 0.295, "mean_absolute_difference_as_percent_of_the_mean_size": 12.8, "mean_absolute_difference_in_changes_between_members_as_percent_of_their_mean_size": 11.5}, "LDA against r²SCAN+rVV10": {"on_each_member's_sign": {"agree": 5, "disagree": 0}, "on_each_pair's_order": {"agree": 7, "disagree": 0, "too_close_to_tell": 3}, "mean_difference": 0.0376, "mean_absolute_difference_as_percent_of_the_mean_size": 1.8, "mean_absolute_difference_in_changes_between_members_as_percent_of_their_mean_size": 21.9}, "one-shot HSE06 against r²SCAN+rVV10": {"on_each_member's_sign": {"agree": 5, "disagree": 0}, "on_each_pair's_order": {"agree": 9, "disagree": 0, "too_close_to_tell": 1}, "mean_difference": 0.257, "mean_absolute_difference_as_percent_of_the_mean_size": 11.1, "mean_absolute_difference_in_changes_between_members_as_percent_of_their_mean_size": 25.4}}}, {"quantity": "the mean surface stress, in N/m", "methods_and_checks": ["Single points, in VASP unless another code is named, on r²SCAN+rVV10 structures that the learned potential PET-MAD searched, at 0 K with static nuclei. One-shot HSE06 is HSE06's energy and levels on r²SCAN+rVV10's orbitals, without self-consistency. It hasn't been checked against measurements. A search with twice the effort, from another seed, found a lower form, by over 0.02 J/m², in 3 of 34 films with an ending or moved ions that keep their phase. The largest gain was 0.09 J/m², or 8% of their mean surface energy. The records give the forms so found, but a film with no such start may have missed as much."], "members": [{"member": "monoclinic (P2₁/c), (-111)", "r²SCAN+rVV10": -0.28}, {"member": "monoclinic (P2₁/c), (111)", "r²SCAN+rVV10": 1.78}, {"member": "non-polar orthorhombic (Pbcn), (111)", "note": "The bare film that its change counts from is only metastable, 0.29 J/m² over one that has left the phase, in r²SCAN+rVV10.", "r²SCAN+rVV10": 0.75}, {"member": "polar orthorhombic (Pca2₁), (111)", "note": "Its faces have over 11 μC/cm² of uncancelled charge."}, {"member": "tetragonal (P4₂/nmc), (101)", "note": "The bare film that its change counts from is only metastable, 0.03 J/m² over one that has left the phase, in r²SCAN+rVV10.", "r²SCAN+rVV10": 2.48}]}]}